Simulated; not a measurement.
{"formula": "La2ZnRhO6", "space_group": "R-3", "property": "optical response and colour of a metal", "method": {"name": "r²SCAN", "program": "dft", "known_error": "In our tests on 21 metals, its reflectance near 633 nm missed the measured one by 4 percentage points in the median, but by 19 to 28 in copper, TiN and AuAl₂, and in an earlier test by 38 in VN."}, "notes": ["The spectrum is that of independent particles, without local fields or spin–orbit coupling. The free electrons' damping isn't calculated, but taken as 0.1 eV. The transitions between bands are smeared by 0.1 eV, and their lifetimes, which would smooth peaks and dips, are left out.", "A reflectance is a flat surface's at normal incidence, and the colour is that of its mirror reflection in daylight. They and ε are means over polarisations. The film is free-standing and has that mean ε, and the sunlight is AM1.5G. The sphere is far smaller than the wavelength, and a value for a range is a mean over photon energy.", "The remaining notes are on the crystal's structure and ground state.", "Without a U, r²SCAN can turn an insulating oxide or halide with moments into a metal.", "r²SCAN can give a metal moments that are too large, or that the real one lacks, and can choose the wrong order."], "caution": "Some of these results are doubtful; see the notes after them.", "structure": {"cell": {"a": 5.674, "c": 13.287}, "sites": [["La", "6c", 0, 0, 0.2509], ["Zn", "3a", 0, 0, 0], ["Rh", "3b", 0, 0, 0.5], ["O", "18f", 0.007, 0.4244, 0.2494]], "relaxed_in": "r²SCAN", "starting_structure": "a calculated one from the Alexandria database"}, "values": {"unscreened_plasma_energy_of_free_electrons_eV": null, "polarisation_of_plasmon_and_onset": "none, as they are those of the mean ε", "lowest_plasmon_eV": null, "interband_onset_eV": null, "reflectance_percent": {"450 nm": 21, "550 nm": 21, "633 nm": 20, "650 nm": 20}, "permittivity_at_633_nm": {"ε1": 6.7, "ε2": 1.3}, "interband_ε2": {"0.5 eV": 9.2, "0.75 eV": 0.97, "1 eV": 0.04, "1.25 eV": 0.42, "1.5 eV": 1.2, "2 eV": 1.3, "3 eV": 1.8, "5 eV": 4.4}, "colour_CIELAB": {"L*": 53, "a*": -1, "b*": -1, "C*": 1}, "sunlight_absorbed_by_an_opaque_piece_percent": 80, "daylight_through_a_10_nm_film_percent": 78, "width_of_hyperbolic_range_eV": null, "absorption_of_a_small_sphere_in_water_um2_per_um3": {"400 to 700 nm": 4.0, "700 to 1350 nm": 1.1}, "mean_interband_ε2_from_800_to_2500_nm": 1.4}, "ground_state": {"method": "r²SCAN", "program": "dft", "energy_above_hull_meV_per_atom": 12, "magnetic_order": "ferromagnetic", "kind_of_order_is_decided_in_this_method": false}, "notes_on_the_results": {"notes": ["In this method it is a semimetal, whose few free carriers depend on how the Fermi level is smeared. Their plasma energy comes out about 0.2 eV, which is too rough to count as a value, and the plasmon gets none either.", "Up to 8 eV, the mean ε₂ of the transitions between bands has local peaks of 7.9 at 4.1 eV and 4.9 at 6.0 eV. It is already over 1 at 0.3 eV, the lowest energy that is looked at, so no onset is given. But it falls under 1 higher up. Counting only energies below 5 eV, it stays there longest from 0.75 eV, and that stretch ends at 1.44 eV.", "At 633 nm, depending on the polarisation, the reflectance runs from 18 to 23%, a contrast of 4 points by the unrounded values.", "Between 0.5 and 5 eV, a small sphere of it in water absorbs with its most prominent peak at 4.76 eV, where its cross-section for each volume is 36 μm² per μm³ and ε is 3.2 + 5.6i for the polarisation that absorbs most. The sphere's plasmon needs ε₁ near −3.5 and a small ε₂.", "From 0.41 eV to 0.69 eV, ε₁ is negative for one polarisation and positive for another. But to count as hyperbolic it has to be larger in size than ε₂ in both, and no such range is 0.05 eV wide. Within that stretch it comes nearest at 0.60 eV, where ε is 0.56 + 3.7i across c and −1.8 + 4.9i along c.", "These are the figures of the magnetic order that is given, and can change much with that order. The plasma energy and colour can be far off if the moments are false. Its magnetic order, with its orbitals, has less symmetry than the structure, and so adds to any difference between polarisations. Domains, or warmth, would average that part out. r²SCAN misplaces the f levels of La, so the transitions from or to them are unreliable.", "The order of its spins splits polarisations that the structure makes alike, so its contrast between polarisations and any hyperbolic range may owe something to that order, and aren't given as values.", "The remaining notes are on the crystal's structure and ground state.", "The crystal lies 12 meV per atom above another structure of this formula, a measured one (COD 1521887) in space group P2_1/c.", "The magnetic order is undecided, since the lowest states are too close to rank with confidence.", "A distortion to a lower symmetry strains the crystal by up to 0.9% and shifts atoms by up to 0.05 Å, which is averaged out in the structure that is given.", "The ground state leaves out spin–orbit coupling, which is strong on Rh, and can change or remove the moments, and with them the order and any gap."]}, "run_times": {"this_property": ["r²SCAN single point with independent-particle optics (10 atoms, 9×9×9 k-mesh, 113 bands, k·p interpolation between the k-points, spin-polarised): 2.2 min on 16 vCPUs (Intel Xeon)."]}}